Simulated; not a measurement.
{"material": "amorphous SiO₂/largely crystalline HfO₂ with an oxide layer of Ba", "family": "dipole layers between amorphous silica and largely crystalline hafnia", "design": {"dopant": "Ba", "codopant": null, "share": 50}, "added_cations_1e14_per_cm2": {"Ba": 7.26}, "method": "Learned potentials made this structure. NEP89 quenched the two films, and PET-MAD relaxed them, and then, with every mass set to 25 u, melted the middle of the stack at 5000 K, held it at 3200 K for 4.5 ps, cooled it to 1400 K in 9 ps and then to 100 K, and relaxed it. r²SCAN at 500 eV (PAW, Γ point, dipole correction) then relaxed it for up to 12 steps, towards 0.12 eV/Å. Atoms tagged 0 stayed where the potentials put them, and those tagged 2 moved as one body. The undoped stacks' and crystalline oxides' values were calculated beforehand in the DFT code, with the same PAW files. A threshold shift is the vacuum step of a blank, which is the same stack with a layer of HfO₂, less this stack's.", "check_against_measurements": "This method missed its check: for six elements, differences between mean shifts were 0.32 V off, where 0.25 was allowed and predicting no change gives 0.44. That supports a large change's direction, and not its size. The other quantities are unchecked. No measured shift was compared for Ba.", "limits": "There is no silicon channel, gate metal or fixed charge, and the layer was put at the interface by hand. The potentials have no explicit long-range electrostatics. PET-MAD's energies favour large dipoles more than r²SCAN's do, so it probably exaggerates differences between layers. The slab's free faces can set its gap. The melt's height is fixed by an assumed volume for each oxide, which the added thickness mostly repeats.", "note": "This is one small glass. Its step scatters from glass to glass by 0.6 to 1.2 V, depending on the layer, so only the mean of many is a prediction. A state's shares are as the DFT code divides it among the atoms, and another division would give other shares.", "zero_of_the_shifts": "The blank only adds HfO₂ to HfO₂, which should shift nothing, yet its vacuum step lies 0.26 ± 0.05 V from that of the stack with no layer, for an unknown cause. So the zero of these shifts is unsure by about that much, and those from the blank were mostly more negative than the measured ones.", "threshold_shift_of_all_cells_V": {"mean": -1.329, "standard_error": 0.079, "cells": 126, "mean_from_the_stack_with_no_layer": -1.066}, "r2SCAN": {"vacuum_step_hafnia_less_silica_eV": -1.014, "slab_gap_eV": 4.015, "highest_filled_state_shares": {"O": 0.95, "Si": 0.03, "Hf": 0.01, "Ba": 0.01}, "lowest_empty_state_shares": {"O": 0.41, "Si": 0.0, "Hf": 0.55, "Ba": 0.03}, "threshold_shift_V": -0.663, "largest_force_left_eV_per_angstrom": 0.117, "dopants": {"Ba": {"effective_coordination_number": 5.03, "oxygen_bond_angstrom": 2.678, "share_of_its_oxygens_on_Si": 0.55, "share_of_its_oxygens_on_Hf": 0.48}}, "Si_O_Si_bridges": 43, "oxygens_on_one_Si": 10, "O_O_bonds": 0}, "structure_from_the_learned_potentials": {"cell_angstrom": [10.5, 10.5, 30.0], "elements": "O O O O Si O O Si Si Si O O Si O O O O Si Si O O O O O Si Si O Si O O O O O Si Si Si O Si Si Si Si O O O O O O Si O O O O O O O O O O Si Si Si O O Si O O Si O O O Si O O O Hf O O Hf O O O Hf O O Hf O Hf Hf O O O O Hf Hf Hf O O O Hf Hf O O O O O O O Hf Hf Hf Hf O O Hf Hf O O O O Hf O O Hf Hf O Hf O Hf O O O Hf O O O O O O Hf O O O O O Ba O Ba Ba O O Ba Ba O Ba O Ba O O O Ba", "tags": "0100101111100111011011101001101010000000011100100110101000010000011011102121121212222122211211122112222222111111122211111211211212121212222212111111111111111111", "positions_angstrom": [[6.782, 2.084, 7.668], [9.238, 7.771, 11.17], [2.41, 1.189, 8.465], [6.141, 0.869, 5.428], [1.317, 7.035, 14.635], [6.708, 7.78, 6.696], [4.588, 6.298, 9.953], [9.4, 0.696, 12.096], [10.265, 5.033, 9.942], [5.444, 7.158, 11.039], [7.885, 0.569, 12.657], [4.824, 8.987, 5.549], [7.979, 6.825, 7.114], [5.331, 0.24, 12.605], [4.264, 3.694, 10.185], [0.308, 7.599, 15.785], [10.348, 5.186, 8.35], [2.321, 0.614, 9.936], [8.339, 7.088, 9.99], [9.706, 1.882, 8.07], [1.465, 1.45, 11.041], [5.665, 6.395, 12.41], [8.652, 5.444, 10.128], [5.014, 4.557, 7.865], [5.113, 10.354, 11.065], [10.426, 5.354, 6.734], [1.465, 5.712, 6.282], [0.734, 2.752, 11.796], [1.949, 9.514, 9.635], [2.702, 5.34, 8.56], [0.25, 3.601, 10.491], [10.083, 3.88, 6.178], [9.864, 2.22, 12.486], [9.359, 0.531, 8.904], [7.016, 2.098, 6.055], [4.957, 0.007, 6.156], [5.346, 5.989, 5.606], [6.513, 0.741, 8.525], [1.21, 9.049, 8.188], [5.143, 7.518, 6.216], [9.977, 2.309, 6.524], [6.82, 7.413, 10.234], [0.618, 7.354, 13.16], [0.539, 6.059, 10.935], [9.336, 6.486, 6.239], [7.905, 10.429, 8.543], [3.682, 0.482, 10.738], [2.366, 6.455, 7.433], [0.948, 1.643, 6.189], [4.875, 8.741, 11.064], [6.109, 0.741, 10.108], [7.331, 5.355, 7.304], [9.109, 5.656, 12.914], [8.602, 1.874, 5.715], [1.577, 3.397, 13.022], [1.222, 7.476, 7.978], [6.362, 3.542, 5.655], [3.753, 7.246, 7.079], [2.174, 0.802, 6.869], [1.735, 3.764, 14.668], [5.979, 4.816, 6.584], [10.334, 9.829, 8.463], [5.356, 10.391, 7.754], [4.13, 4.898, 9.181], [1.809, 9.721, 6.841], [1.532, 5.426, 14.812], [6.512, 1.008, 13.458], [3.577, 0.885, 6.048], [9.374, 0.724, 10.478], [2.679, 7.883, 14.688], [10.044, 6.655, 12.135], [8.545, 7.534, 8.434], [7.568, 5.543, 22.746], [7.663, 6.658, 18.844], [2.316, 6.662, 23.042], [2.298, 7.335, 20.758], [0.584, 4.292, 18.988], [9.318, 1.41, 23.044], [9.38, 1.492, 20.868], [7.566, 8.069, 22.554], [8.256, 3.746, 18.654], [4.066, 4.078, 24.142], [4.058, 2.822, 22.559], [5.817, 8.035, 24.505], [2.316, 1.413, 23.044], [9.082, 9.43, 17.547], [5.818, 6.661, 23.037], [4.066, 9.328, 24.14], [2.319, 5.228, 24.572], [4.364, 2.102, 18.731], [7.743, 7.571, 15.735], [0.564, 8.068, 22.556], [7.54, 7.893, 20.481], [0.453, 8.17, 20.376], [4.202, 3.119, 20.401], [5.82, 5.227, 24.566], [0.565, 2.819, 22.561], [0.764, 9.857, 19.428], [4.156, 8.152, 20.329], [5.818, 1.411, 23.042], [9.318, 2.783, 24.514], [2.314, 8.035, 24.512], [5.817, 10.475, 24.569], [2.318, 10.477, 24.57], [4.066, 0.296, 22.75], [7.566, 2.819, 22.558], [5.666, 5.062, 17.021], [9.218, 7.444, 16.965], [7.61, 2.778, 20.355], [0.392, 2.829, 20.366], [9.358, 5.38, 19.327], [6.167, 9.181, 19.97], [0.538, 3.138, 15.607], [0.567, 9.324, 24.141], [7.568, 9.323, 24.139], [9.318, 10.474, 24.57], [3.119, 3.345, 15.325], [10.412, 1.814, 18.413], [5.772, 6.828, 20.92], [9.615, 3.314, 17.061], [0.055, 7.074, 18.73], [7.568, 0.294, 22.752], [5.501, 0.389, 19.126], [5.627, 5.618, 18.836], [9.316, 8.032, 24.508], [9.334, 0.155, 19.104], [6.11, 4.118, 20.225], [7.569, 4.077, 24.139], [5.782, 1.656, 20.932], [9.316, 5.226, 24.568], [9.407, 5.363, 17.024], [0.568, 4.076, 24.145], [3.798, 4.787, 19.44], [5.816, 2.786, 24.51], [9.297, 4.062, 20.885], [0.568, 0.292, 22.751], [0.569, 5.541, 22.752], [2.316, 2.786, 24.516], [9.319, 6.66, 23.039], [4.058, 8.071, 22.556], [9.045, 9.231, 20.491], [4.066, 5.545, 22.751], [2.288, 2.215, 20.715], [9.346, 6.752, 20.949], [7.426, 5.217, 14.683], [8.259, 2.561, 15.996], [5.451, 2.523, 16.2], [9.056, 0.136, 15.224], [3.739, 9.984, 19.812], [4.985, 10.464, 17.297], [2.307, 5.697, 17.598], [5.333, 8.532, 15.759], [10.35, 10.181, 12.857], [2.2, 9.267, 12.524], [7.488, 1.133, 19.002], [2.368, 0.627, 17.928], [4.416, 7.272, 18.549], [6.317, 2.596, 13.492], [6.531, 0.281, 14.882], [6.435, 3.906, 11.297]]}, "structure_after_r2SCAN": {"cell_angstrom": [10.5, 10.5, 30.0], "elements": "O O O O Si O O Si Si Si O O Si O O O O Si Si O O O O O Si Si O Si O O O O O Si Si Si O Si Si Si Si O O O O O O Si O O O O O O O O O O Si Si Si O O Si O O Si O O O Si O O O Hf O O Hf O O O Hf O O Hf O Hf Hf O O O O Hf Hf Hf O O O Hf Hf O O O O O O O Hf Hf Hf Hf O O Hf Hf O O O O Hf O O Hf Hf O Hf O Hf O O O Hf O O O O O O Hf O O O O O Ba O Ba Ba O O Ba Ba O Ba O Ba O O O Ba", "tags": "0100101111100111011011101001101010000000011100100110101000010000011011102121121212222122211211122112222222111111122211111211211212121212222212111111111111111111", "positions_angstrom": [[6.782, 2.084, 7.668], [9.45, 7.811, 11.1], [2.41, 1.189, 8.465], [6.141, 0.869, 5.428], [1.556, 6.969, 14.52], [6.708, 7.78, 6.696], [4.795, 6.27, 9.841], [9.402, 0.663, 12.094], [10.242, 5.017, 9.934], [5.478, 7.216, 10.988], [7.883, 0.435, 12.603], [4.824, 8.987, 5.549], [7.979, 6.825, 7.114], [5.309, 0.159, 12.547], [4.167, 3.711, 10.205], [0.449, 7.352, 15.657], [10.348, 5.186, 8.35], [2.298, 0.592, 9.924], [8.415, 7.151, 10.022], [9.706, 1.882, 8.07], [1.406, 1.414, 11.006], [5.566, 6.465, 12.378], [8.656, 5.5, 10.162], [5.014, 4.557, 7.865], [5.08, 10.347, 10.993], [10.426, 5.354, 6.734], [1.465, 5.712, 6.282], [0.679, 2.724, 11.744], [1.965, 9.499, 9.623], [2.702, 5.34, 8.56], [0.134, 3.553, 10.458], [10.083, 3.88, 6.178], [9.835, 2.193, 12.489], [9.359, 0.531, 8.904], [7.016, 2.098, 6.055], [4.957, 0.007, 6.156], [5.346, 5.989, 5.606], [6.513, 0.741, 8.525], [1.21, 9.049, 8.188], [5.143, 7.518, 6.216], [9.977, 2.309, 6.524], [6.948, 7.578, 10.415], [0.95, 7.376, 13.021], [0.643, 5.991, 10.856], [9.336, 6.486, 6.239], [7.905, 10.429, 8.543], [3.656, 0.529, 10.743], [2.366, 6.455, 7.433], [0.948, 1.643, 6.189], [4.81, 8.749, 10.893], [6.083, 0.769, 10.089], [7.331, 5.355, 7.304], [9.357, 5.77, 12.935], [8.602, 1.874, 5.715], [1.593, 3.376, 12.9], [1.222, 7.476, 7.978], [6.362, 3.542, 5.655], [3.753, 7.246, 7.079], [2.174, 0.802, 6.869], [1.935, 3.703, 14.51], [5.979, 4.816, 6.584], [10.334, 9.829, 8.463], [5.356, 10.391, 7.754], [4.13, 4.898, 9.181], [1.809, 9.721, 6.841], [1.928, 5.382, 14.633], [6.515, 0.893, 13.394], [3.577, 0.885, 6.048], [9.373, 0.71, 10.478], [2.829, 7.938, 14.728], [10.275, 6.711, 12.069], [8.545, 7.534, 8.434], [7.654, 5.298, 22.599], [7.756, 6.418, 18.696], [2.402, 6.417, 22.896], [2.388, 7.078, 20.603], [0.666, 4.052, 18.849], [9.404, 1.166, 22.897], [9.479, 1.249, 20.722], [7.652, 7.824, 22.407], [8.382, 3.471, 18.507], [4.152, 3.834, 23.996], [4.144, 2.577, 22.413], [5.902, 7.79, 24.359], [2.402, 1.169, 22.897], [9.233, 9.169, 17.451], [5.904, 6.416, 22.891], [4.151, 9.083, 23.994], [2.405, 4.983, 24.426], [4.446, 1.83, 18.586], [7.906, 7.392, 15.615], [0.649, 7.824, 22.41], [7.626, 7.642, 20.345], [0.537, 7.922, 20.254], [4.296, 2.865, 20.241], [5.905, 4.982, 24.42], [0.65, 2.575, 22.415], [0.872, 9.615, 19.342], [4.25, 7.906, 20.2], [5.903, 1.166, 22.896], [9.403, 2.539, 24.368], [2.4, 7.791, 24.365], [5.902, 10.23, 24.422], [2.403, 10.232, 24.424], [4.152, 0.052, 22.604], [7.652, 2.574, 22.412], [5.823, 4.902, 16.844], [9.357, 7.202, 16.852], [7.697, 2.523, 20.205], [0.49, 2.585, 20.224], [9.436, 5.128, 19.203], [6.25, 8.921, 19.844], [0.759, 3.216, 15.547], [0.652, 9.079, 23.994], [7.653, 9.079, 23.993], [9.403, 10.229, 24.424], [3.304, 3.084, 15.013], [10.556, 1.553, 18.279], [5.862, 6.562, 20.766], [9.807, 3.072, 16.952], [0.164, 6.82, 18.606], [7.653, 0.049, 22.606], [5.599, 0.122, 18.99], [5.712, 5.386, 18.682], [9.402, 7.788, 24.362], [9.444, -0.092, 18.992], [6.208, 3.866, 20.037], [7.654, 3.832, 23.992], [5.871, 1.418, 20.782], [9.402, 4.982, 24.422], [9.485, 5.128, 16.891], [0.653, 3.831, 23.999], [3.894, 4.514, 19.237], [5.901, 2.542, 24.364], [9.38, 3.817, 20.753], [0.653, 0.048, 22.604], [0.655, 5.296, 22.606], [2.401, 2.541, 24.369], [9.404, 6.415, 22.892], [4.144, 7.826, 22.41], [9.126, 8.983, 20.35], [4.152, 5.3, 22.605], [2.381, 1.98, 20.567], [9.428, 6.503, 20.807], [7.788, 4.918, 14.665], [8.486, 2.298, 15.854], [5.543, 2.337, 16.131], [8.938, -0.26, 15.137], [3.831, 9.736, 19.703], [5.075, 10.161, 17.187], [2.333, 5.546, 17.528], [5.4, 8.169, 15.683], [10.371, 10.169, 12.869], [2.318, 9.577, 12.761], [7.586, 0.868, 18.864], [2.484, 0.314, 17.806], [4.5, 7.042, 18.402], [6.369, 2.484, 13.454], [6.49, 0.124, 14.795], [6.24, 4.004, 11.416]]}, "run_times": ["melt and quench of 2 cells with the learned potential PET-MAD, 64 runs (160 atoms): 2,282 to 7,462 s each on 4 vCPUs (AMD EPYC, Intel Xeon).", "r²SCAN relaxation, 126 runs (160 atoms): 100 to 864 s each on 16 vCPUs (AMD EPYC, Intel Xeon).", "HSE06 single point, 4 runs (160 atoms): 441 to 710 s each on 16 vCPUs (AMD EPYC, Intel Xeon)."]}